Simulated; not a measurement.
{"formula": "Cu4TeS3", "space_group": "Pmn2_1", "property": "band gap", "method": {"name": "HSE06, without phonons or spin–orbit coupling", "program": "dft", "known_error": "In our tests HSE06 closed several narrow gaps, of up to 0.3 eV, and an optical one of 0.75 eV. A zero can also be false where the real crystal has a lower symmetry."}, "notes": ["The calculation keeps the crystal's symmetry, so it could miss a gap that needs orbitals or charges to order, or atoms to pair."], "values": {"band_gap_eV": 0.0, "band_gap_with_spin_orbit_eV": null}, "structure": {"cell": {"a": 7.416, "b": 6.344, "c": 6.414}, "sites": [["Cu", "2a", 0, 0.1634, 0], ["Cu", "2a", 0, 0.7925, 0.459], ["Cu", "4b", 0.2234, 0.6483, 0.9584], ["Te", "2a", 0, 0.1621, 0.6078], ["S", "2a", 0, 0.8269, 0.1129], ["S", "4b", 0.2495, 0.3307, 0.1105]], "relaxed_in": "r²SCAN", "starting_structure": "a calculated one from the Alexandria database"}, "ground_state": {"method": "r²SCAN", "program": "dft", "energy_above_hull_meV_per_atom": 36, "band_gap_eV": 0.0, "band_gap_with_spin_orbit_eV": 0.0, "magnetic_order": "none"}, "notes_on_the_results": {"notes": ["HSE06 with spin–orbit coupling wasn't run, since so plain a metal would have no gap with it either."]}, "run_times": {"this_property": ["HSE06 single point with band energies (16 atoms, 54 k-points, bands at 10 k-points): 3.5 min on 16 vCPUs (AMD EPYC).", "HSE06 single point (16 atoms, 54 k-points): 76 s on 16 vCPUs (AMD EPYC 9R45).", "Together these used 75 vCPU-minutes."]}}